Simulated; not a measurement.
{"material": "amorphous Si₀.₉Ho₀.₁O₁.₉₅ on GaN", "family": "amorphous insulators on GaN and silicon carbide", "design": {"channel": "GaN", "host": "Si", "guest": "Ho", "share": 0.1, "nitrogen": 0}, "what": "one cell of amorphous Si₀.₉Ho₀.₁O₁.₉₅", "formula": "Ho4O76Si35", "method": "Quenched from the melt with the learned potential PET-MAD, which also gave the vibrations, and relaxed with its cell in r²SCAN (our DFT code). The gap with vibrations is from one snapshot, so its difference from the gap at rest is noisy. A gap is at Γ. It passes over one filled level for every 20 anions, and up to as many empty ones that are spread over fewer than ten atoms. The optical permittivity is from r²SCAN in VASP.", "check_against_measurements": {"summary": "Barriers for holes were compared with 18 photoemission values from three groups, mostly of simple oxides on GaN. A change of insulator within one group's values was 0.63 eV off, against 1.03 eV for predicting no change, but among the metal oxides alone it was hardly better than predicting no change. Barriers for electrons failed the same check (1.6 eV off, no better than no change), and oxynitrides, the interface's own dipole and the other properties are unchecked.", "properties": {"barrier for holes": {"bar": "missed, with an error in a change of 0.63 eV, where 0.5 was allowed and predicting no change gives 1.03", "least_change_taken_as_resolved": "0.65 eV"}}, "failed": {"barrier for electrons": "an error in a change of 1.63 eV, against a bar of 0.50 and 1.60 for predicting no change"}}, "known_limit": "Against 12 measured cases on GaN and SiC, ten of this method's conduction edges were within about 0.8 eV, as often high as low. MgO's was about 3 eV too low, and that of an oxide of Al and Ti 1.5 eV too high. So a change in the barrier for electrons between insulators was no better than predicting none. Where our DFT code holds a lanthanide's 4f shell in the core, it uses pslibrary's PAW files with an added f projector. That projector was set by agreement with VASP, so a repeat in VASP isn't wholly independent.", "caveats": ["The learned potential treated Ho as Y. DFT has Ho with its 4f shell in the core, so the edges leave out any 4f levels.", "By our own rule, a cell is partly crystallised if its cations' strongest Bragg peak is over half a perfect crystal's. Glassy ones have 0.15 to 0.4 of it, and some lie between.", "The hybrid's gaps of these glasses can miss those of real films by about 2 eV either way. Silica's is 9.9 eV against a measured 8.9 (Afanas'ev and Stesmans, 2000), and MgO's barriers on GaN are 2.3 eV for holes and 0.1 for electrons, against a measured 1.2 and 2.8 (Supardan and colleagues, 2019)."], "quench_ps": 13.8, "partly_crystallised": false, "density_g_cm3": 2.765, "optical_permittivity_zz": 2.264, "gap_ev": {"r2scan": 5.053, "hse06": 6.081, "dielectric_dependent_pbe0": 8.734, "dielectric_dependent_pbe0_with_vibrations": 8.526}, "cations": {"Ho": {"anions_around": 6.25, "median_bond_angstrom": 2.269}, "Si": {"anions_around": 4.029, "median_bond_angstrom": 1.624}}, "largest_force_left_ev_angstrom": 0.051, "structure_from_learned_potential": {"lattice_angstrom": [[12.02, 0.0, 0.0], [0.0, 12.02, 0.0], [0.0, 0.0, 12.02]], "sites_fractional": [["O", 0.876, 0.1239, 0.9081], ["Ho", 0.1249, 0.2151, 0.7756], ["O", 0.7936, 0.9797, 0.6982], ["O", 0.7609, 0.2468, 0.7451], ["Si", 0.116, 0.3784, 0.5893], ["O", 0.6438, 0.9308, 0.8429], ["Si", 0.9088, 0.7571, 0.9233], ["O", 0.8323, 0.6509, 0.8879], ["Si", 0.5975, 0.9195, 0.9699], ["O", 0.8849, 0.3099, 0.3658], ["O", 0.4717, 0.9631, 0.9777], ["Si", 0.5007, 0.7199, 0.0579], ["O", 0.9497, 0.2173, 0.1747], ["Si", 0.6184, 0.0959, 0.1354], ["O", 0.0755, 0.6185, 0.3599], ["O", 0.6774, 0.104, 0.2559], ["Si", 0.1168, 0.8444, 0.7986], ["Si", 0.3987, 0.2253, 0.3824], ["O", 0.6776, 0.0227, 0.4601], ["Si", 0.3771, 0.8369, 0.2439], ["O", 0.2867, 0.8829, 0.5405], ["O", 0.3136, 0.4544, 0.2719], ["O", 0.4943, 0.9307, 0.5755], ["O", 0.1914, 0.3823, 0.6981], ["O", 0.4684, 0.4715, 0.9053], ["Si", 0.0356, 0.7476, 0.3633], ["O", 0.6036, 0.7882, 0.0028], ["O", 0.6909, 0.2345, 0.4364], ["Si", 0.1861, 0.8014, 0.5676], ["O", 0.0661, 0.7975, 0.2268], ["O", 0.5836, 0.391, 0.6987], ["Si", 0.8379, 0.6363, 0.3641], ["O", 0.49, 0.0829, 0.145], ["O", 0.8746, 0.5757, 0.478], ["O", 0.8069, 0.3843, 0.5543], ["O", 0.2551, 0.2925, 0.8846], ["O", 0.0428, 0.4074, 0.2568], ["Si", 0.6276, 0.5431, 0.4084], ["Si", 0.3842, 0.0225, 0.0677], ["O", 0.395, 0.7278, 0.9744], ["O", 0.5079, 0.5386, 0.3478], ["Si", 0.3612, 0.6268, 0.572], ["Si", 0.1698, 0.712, 0.1655], ["O", 0.4295, 0.554, 0.6718], ["Ho", 0.8626, 0.0949, 0.0825], ["Si", 0.9867, 0.2843, 0.281], ["O", 0.6095, 0.5473, 0.5435], ["O", 0.8429, 0.8728, 0.9009], ["O", 0.1889, 0.7502, 0.0409], ["O", 0.8062, 0.3242, 0.9413], ["O", 0.0092, 0.4554, 0.598], ["Si", 0.6256, 0.2696, 0.7488], ["O", 0.2852, 0.1834, 0.4484], ["O", 0.8959, 0.5716, 0.2576], ["Si", 0.8561, 0.2399, 0.8438], ["Si", 0.1648, 0.2425, 0.451], ["O", 0.2692, 0.9712, 0.9943], ["O", 0.4413, 0.7252, 0.5345], ["O", 0.1081, 0.8489, 0.6655], ["O", 0.1052, 0.8059, 0.458], ["Si", 0.4161, 0.857, 0.5043], ["Si", 0.2681, 0.7113, 0.9354], ["O", 0.5985, 0.269, 0.883], ["Si", 0.3316, 0.3534, 0.1818], ["Si", 0.1461, 0.0072, 0.9724], ["O", 0.0209, 0.7644, 0.8482], ["O", 0.0835, 0.214, 0.3499], ["O", 0.501, 0.1416, 0.3915], ["O", 0.6393, 0.5922, 0.7606], ["O", 0.6362, 0.4136, 0.0445], ["O", 0.7018, 0.4372, 0.3719], ["O", 0.6735, 0.9941, 0.0592], ["O", 0.4318, 0.3928, 0.1042], ["Si", 0.7717, 0.3384, 0.4312], ["Si", 0.5145, 0.4695, 0.0289], ["O", 0.239, 0.6795, 0.6043], ["O", 0.3414, 0.9479, 0.1792], ["O", 0.4304, 0.3494, 0.4288], ["O", 0.9023, 0.7574, 0.3682], ["O", 0.5613, 0.1766, 0.6832], ["Si", 0.244, 0.23, 0.003], ["O", 0.1019, 0.2334, 0.5774], ["Si", 0.9785, 0.867, 0.1296], ["Ho", 0.6315, 0.0242, 0.6292], ["O", 0.9735, 0.284, 0.7945], ["Si", 0.3948, 0.4705, 0.3794], ["O", 0.1097, 0.5915, 0.1604], ["Si", 0.8808, 0.4929, 0.583], ["O", 0.7565, 0.7696, 0.7286], ["O", 0.2364, 0.7963, 0.835], ["O", 0.8864, 0.9408, 0.1821], ["O", 0.3327, 0.5407, 0.4744], ["Si", 0.7657, 0.6415, 0.7679], ["O", 0.1356, 0.1457, 0.9711], ["O", 0.2727, 0.7429, 0.2452], ["Si", 0.6804, 0.3041, 0.9841], ["O", 0.2256, 0.3206, 0.1024], ["O", 0.3595, 0.2441, 0.2549], ["O", 0.4762, 0.7764, 0.1772], ["O", 0.1082, 0.9747, 0.8439], ["Si", 0.5691, 0.5201, 0.6703], ["O", 0.1741, 0.3792, 0.4667], ["O", 0.9436, 0.7601, 0.0541], ["Ho", 0.3197, 0.457, 0.8179], ["O", 0.7038, 0.6474, 0.3632], ["O", 0.2416, 0.5874, 0.8981], ["Si", 0.0288, 0.5387, 0.2571], ["O", 0.3449, 0.1524, 0.0354], ["O", 0.0539, 0.956, 0.0573], ["O", 0.5301, 0.5924, 0.0811], ["Si", 0.766, 0.8921, 0.79], ["O", 0.416, 0.8623, 0.3688], ["O", 0.8408, 0.5598, 0.6912], ["Si", 0.6372, 0.1207, 0.3856], ["O", 0.6848, 0.2001, 0.0735]]}, "structure_after_r2scan": {"lattice_angstrom": [[11.848, -0.082, -0.166], [-0.082, 11.982, -0.047], [-0.166, -0.047, 12.096]], "sites_fractional": [["O", 0.8704, 0.1238, 0.9062], ["Ho", 0.1258, 0.2148, 0.7697], ["O", 0.7891, 0.9818, 0.7037], ["O", 0.7525, 0.2405, 0.7416], ["Si", 0.1187, 0.3761, 0.5859], ["O", 0.641, 0.9255, 0.8496], ["Si", 0.9103, 0.7568, 0.9225], ["O", 0.8315, 0.6496, 0.8871], ["Si", 0.5968, 0.9188, 0.9748], ["O", 0.8816, 0.3097, 0.366], ["O", 0.4694, 0.9607, 0.9822], ["Si", 0.5043, 0.7208, 0.0714], ["O", 0.9421, 0.2193, 0.1721], ["Si", 0.622, 0.1049, 0.1326], ["O", 0.0792, 0.6215, 0.3597], ["O", 0.6818, 0.1176, 0.2535], ["Si", 0.1187, 0.8411, 0.7993], ["Si", 0.3955, 0.2231, 0.3787], ["O", 0.6746, 0.014, 0.4464], ["Si", 0.3807, 0.8418, 0.2493], ["O", 0.2948, 0.8847, 0.553], ["O", 0.3076, 0.4527, 0.2693], ["O", 0.5094, 0.9254, 0.5831], ["O", 0.1958, 0.3786, 0.6953], ["O", 0.4643, 0.4744, 0.9175], ["Si", 0.0394, 0.7507, 0.3621], ["O", 0.6061, 0.7898, 0.0145], ["O", 0.6939, 0.2263, 0.4482], ["Si", 0.19, 0.8027, 0.5699], ["O", 0.0676, 0.8003, 0.2266], ["O", 0.5744, 0.3868, 0.6957], ["Si", 0.8391, 0.6363, 0.3636], ["O", 0.4924, 0.0905, 0.1429], ["O", 0.8785, 0.5762, 0.4768], ["O", 0.8085, 0.3855, 0.5557], ["O", 0.2544, 0.2956, 0.8808], ["O", 0.0416, 0.4072, 0.2597], ["Si", 0.6258, 0.5395, 0.4077], ["Si", 0.3836, 0.0246, 0.0687], ["O", 0.3947, 0.7256, 0.9887], ["O", 0.5038, 0.5383, 0.3461], ["Si", 0.3608, 0.626, 0.5692], ["Si", 0.1698, 0.713, 0.1655], ["O", 0.4286, 0.5537, 0.6698], ["Ho", 0.8641, 0.0909, 0.0776], ["Si", 0.9815, 0.2844, 0.2804], ["O", 0.6083, 0.5429, 0.5417], ["O", 0.8458, 0.8734, 0.9], ["O", 0.1855, 0.7491, 0.0411], ["O", 0.8077, 0.3284, 0.9316], ["O", 0.0145, 0.4568, 0.5963], ["Si", 0.6159, 0.2661, 0.748], ["O", 0.2834, 0.1785, 0.4448], ["O", 0.8941, 0.5706, 0.2583], ["Si", 0.8535, 0.2378, 0.839], ["Si", 0.1622, 0.2381, 0.4492], ["O", 0.2633, 0.9716, 0.0012], ["O", 0.4425, 0.7235, 0.5306], ["O", 0.1092, 0.8437, 0.6665], ["O", 0.112, 0.8118, 0.4564], ["Si", 0.4224, 0.8579, 0.5098], ["Si", 0.2678, 0.7101, 0.9401], ["O", 0.5946, 0.2728, 0.8815], ["Si", 0.3318, 0.3526, 0.1805], ["Si", 0.1409, 0.0091, 0.9706], ["O", 0.0221, 0.7604, 0.8481], ["O", 0.0777, 0.2099, 0.3476], ["O", 0.5005, 0.1414, 0.3863], ["O", 0.6416, 0.5862, 0.7573], ["O", 0.6437, 0.4181, 0.0437], ["O", 0.6945, 0.4293, 0.3736], ["O", 0.6758, 0.9997, 0.0608], ["O", 0.4417, 0.3903, 0.1157], ["Si", 0.7705, 0.3354, 0.4345], ["Si", 0.5184, 0.4711, 0.0387], ["O", 0.2393, 0.6785, 0.6023], ["O", 0.347, 0.9518, 0.1823], ["O", 0.428, 0.3481, 0.4258], ["O", 0.9044, 0.7584, 0.3673], ["O", 0.548, 0.1712, 0.6841], ["Si", 0.2444, 0.2322, 0.9971], ["O", 0.1004, 0.2308, 0.574], ["Si", 0.9774, 0.8685, 0.1295], ["Ho", 0.6417, 0.0369, 0.616], ["O", 0.9715, 0.278, 0.7873], ["Si", 0.3905, 0.4693, 0.3777], ["O", 0.1078, 0.5917, 0.1617], ["Si", 0.8849, 0.4957, 0.5822], ["O", 0.7538, 0.7697, 0.7287], ["O", 0.2404, 0.7965, 0.8396], ["O", 0.8847, 0.9403, 0.1817], ["O", 0.3298, 0.5385, 0.4725], ["Si", 0.7675, 0.6414, 0.7651], ["O", 0.133, 0.1476, 0.9642], ["O", 0.2755, 0.7456, 0.2456], ["Si", 0.6836, 0.3091, 0.98], ["O", 0.2265, 0.3234, 0.095], ["O", 0.3519, 0.241, 0.2523], ["O", 0.4829, 0.7803, 0.1892], ["O", 0.1053, 0.9712, 0.8432], ["Si", 0.5673, 0.516, 0.666], ["O", 0.175, 0.3754, 0.4647], ["O", 0.945, 0.7601, 0.0534], ["Ho", 0.3207, 0.4594, 0.8181], ["O", 0.7032, 0.6432, 0.3636], ["O", 0.2404, 0.5867, 0.8976], ["Si", 0.0288, 0.5389, 0.258], ["O", 0.3462, 0.1541, 0.0289], ["O", 0.0466, 0.9622, 0.0556], ["O", 0.5354, 0.5934, 0.0947], ["Si", 0.7609, 0.8922, 0.7923], ["O", 0.4142, 0.871, 0.3758], ["O", 0.8466, 0.565, 0.6884], ["Si", 0.6377, 0.119, 0.3802], ["O", 0.6897, 0.2053, 0.0684]]}, "run_times": ["r²SCAN and HSE06 on the channel's crystal in our DFT code (4 atoms): 11 s on 16 vCPUs (Intel Xeon).", "melt, quench and vibrations of the glass with PET-MAD, 6 runs (115 atoms): 1,109 to 2,383 s each on 4 vCPUs (AMD EPYC, Intel Xeon).", "r²SCAN relaxation of the glass in our DFT code, 6 runs (115 atoms): 134 to 605 s each on 16 vCPUs (AMD EPYC, Intel Xeon).", "levels of the glass in our DFT code, once with HSE06 and twice with dielectric-dependent PBE0, 6 runs (115 atoms): 195 to 886 s each on 16 vCPUs (AMD EPYC, Intel Xeon).", "melt and quench of the insulator on the channel with PET-MAD, 10 runs (295 atoms): 1,285 to 1,988 s each on 16 vCPUs (AMD EPYC, Intel Xeon).", "r²SCAN relaxation of the stack in our DFT code, 10 runs (385 atoms): 460 to 963 s each on 16 vCPUs (AMD EPYC, Intel Xeon)."]}